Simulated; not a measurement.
{"formula": "Tl3AsSe3", "space_group": "R3m", "property": "lattice thermal conductivity", "of": {"temperature_K": 300}, "method": {"name": "the phonons' Boltzmann equation with three-phonon, four-phonon and isotope scattering, and wave-like tunnelling between branches, on forces from r²SCAN+rVV10", "program": "The DFT code, phono3py 4.13 and FourPhonon 1.3, with our own scripts for the force constants", "known_error": "In our tests near 300 K, some in PBEsol, crystals that were too anharmonic for this method or had imaginary modes came out at 0.3 to 4 times the measured value."}, "notes": ["The crystal is taken as perfectly ordered, and any mixing of its elements on one kind of site, as in a solid solution, would usually lower the conductivity, and greatly if their masses differ widely.", "Wavevectors q are in the reciprocal axes of the conventional cell. After ≡ comes the shortest equivalent one.", "The vibrations are calculated without spin–orbit coupling, which can shift them with such heavy atoms.", "The remaining notes are on the crystal's structure and ground state.", "Without spin–orbit coupling, a narrow gap in r²SCAN+rVV10 of a compound of Sb, Te, Hg or Tl can be too wide as well as too narrow."], "caution": "Some of these results are doubtful; see the notes after them.", "structure": {"cell": {"a": 9.901, "c": 7.114}, "sites": [["Tl", "9b", 0.1287, 0.8713, 0], ["As", "3a", 0, 0, 0.5905], ["Se", "9b", 0.1257, 0.8743, 0.4427]], "relaxed_in": "r²SCAN+rVV10", "starting_structure": "a calculated one from the Materials Project"}, "values": {"conductivity_W_per_m_K": null}, "ground_state": {"method": "r²SCAN+rVV10", "program": "dft", "energy_above_hull_meV_per_atom": 0, "magnetic_order": "none"}, "notes_on_the_results": {"notes": ["The conductivity isn't settled, since at 300 K the calculated widths of its phonons are on average 11.7% of their frequencies, and we trust this perturbation theory only up to 8%. The fitted force constants give no imaginary phonon.", "The solution itself came to 0.22 W/(m K), as a mean over directions. That and the figures below may be far off, and count as no values. In our tests, crystals that were too anharmonic mostly came out at 0.4 to 0.9 times their measured conductivities, but CuI at 4 times. The force constants were fitted to the forces in 178 randomly displaced supercells, with Born charges found by perturbation theory with r²SCAN.", "By direction, the solution came to 0.22 W/(m K) in the plane of a and b, and 0.20 along c.", "The heat capacity is 1.41 MJ/(m³ K). In displacements as large as classical thermal motion's, the cubic forces are 24% of the harmonic ones. The strongest bonds set that figure, which says little of a loosely held atom. Over all the modes, most of which carry little heat, the phonons' widths are on average 11.7% of their frequencies. Four-phonon collisions make 29% of the scattering of those that carry the heat.", "Half of the heat is carried by phonons below 23 cm⁻¹, and nine tenths below 80, in a spectrum that reaches 246 and whose widest gap runs from 142 to 233. Half is carried by free paths of over 1.6 nm, in modes that hold 2.4% of the heat capacity. Half is carried by phonons that are faster than 0.79 km/s, and half by those that live longer than 2.0 ps. These medians follow whichever modes still carry the heat, so more scattering can raise them.", "By frequency, in steps of 10 cm⁻¹ from zero, the shares of the heat are 20, 23, 25, 11, 4, 3, 3, 1 and 6%, with 4% above 90. By branch, counted from the lowest at each wavevector, the first 6 carry 16, 22, 20, 8, 11 and 2%, and the other 15 together 21%.", "These are the 8 modes with the largest shares of the heat on this mesh of 1,617 wavevectors, each with its number of equivalent wavevectors, its frequency, speed and lifetime, and their joint share: branch 3 at q = (0, 0, 1/11), ×2, 10 cm⁻¹, 2.2 km/s, 22 ps, 3.8%; branch 3 at q = (1/7, 0, 0), ×6, 11 cm⁻¹, 1.9 km/s, 6.0 ps, 3.0%; branch 1 at q = (1/7, 0, 0), ×6, 5 cm⁻¹, 0.94 km/s, 24 ps, 2.8%; branch 2 at q = (0, 0, 1/11), ×2, 4 cm⁻¹, 1.0 km/s, 72 ps, 2.6%; branch 1 at q = (0, 0, 1/11), ×2, 4 cm⁻¹, 1.0 km/s, 72 ps, 2.6%; branch 3 at q = (0, 1/7, 1/11), ×6, 15 cm⁻¹, 2.0 km/s, 5.6 ps, 2.4%; branch 3 at q = (1/7, 0, 1/11), ×6, 14 cm⁻¹, 1.6 km/s, 5.2 ps, 1.4%; branch 2 at q = (1/7, 0, 0), ×6, 6 cm⁻¹, 1.1 km/s, 8.6 ps, 1.3%. The modes nearest Γ also stand for the longer waves that the mesh misses, so their shares, and those of the lowest frequencies, depend on the mesh. The four-phonon rates are sampled at random, so the lifetime and share of a mode that is scattered mostly that way can be far off.", "It would be 27% higher without four-phonon scattering, the same with one isotope of each element, and 1% lower by relaxation times, which treat every collision as resisting the flow. Tunnelling between modes gives 47% of it, or 0.10 W/(m K), which is left out of the shares of the heat above. Our own correction for the longest sound waves, which phono3py's mesh samples poorly, gives 5% of the conductivity. In grains of 100 nm, whose walls scatter every phonon, it is 0.21 W/(m K), or 95% as much. That includes 0.10 W/(m K) of tunnelling, which was calculated again with the walls' scattering added to the modes' widths. Of the heat in those grains, tunnelling aside, half is carried below 25 cm⁻¹ and nine tenths below 81, and the lowest three branches carry 56%. With tunnelling, the conductivity within such a grain is 0.22 W/(m K) along a, 0.22 along b and 0.18 along c. Tunnelling isn't calculated again for the mean values without four-phonon scattering and with one isotope of each element, but is held at 0.10 W/(m K).", "By the fitted force constants, the lowest optical mode at Γ is 20 cm⁻¹, moving the atoms mostly along c, with 60% of its kinetic energy on Tl and 40% on Se; and the lowest mode of the waves that double the cell, at q = (0, 1/2, 1) ≡ (1/2, 1/2, 0), is 17 cm⁻¹, moving the atoms mostly along c, with 79% of its kinetic energy on Tl and 20% on Se. Under 40 cm⁻¹ the fit can be off by tens of cm⁻¹, and can hide a weak instability. A mode can be low because its atoms are heavy, so these shares needn't show which atom is held most loosely.", "At 300 K its phonons are strongly damped. Heat then also shifts their frequencies, which is left out, and can change the value by a third or more.", "A separate calculation of its harmonic spectrum, by frozen waves, found no imaginary mode at its own wavevectors."]}, "run_times": {"this_property": ["Drawing of randomly displaced supercells: 1 s on 4 vCPUs (AMD EPYC).", "r²SCAN+rVV10 single point, 148 runs: from 6 s (35 atoms, 6 k-points) to 21 s (35 atoms, 12 k-points) on 16 vCPUs (AMD EPYC), summing to 30 min.", "r²SCAN+rVV10 single point, 34 runs: from 14 s (21 atoms, 9 k-points) to 26 s (28 atoms, 2×2×2 k-mesh) on 4 vCPUs (AMD EPYC), summing to 11 min.", "r²SCAN DFPT permittivity and Born charges with their ground state (7 atoms, 6×6×6 k-mesh, further k-points of its own for the field's response): 30 s on 16 vCPUs (AMD EPYC).", "phono3py and FourPhonon, phonon Boltzmann transport with three-phonon scattering and randomly sampled four-phonon processes, after a fit of force constants to given forces (7 atoms, 1,617 three-phonon q-points): 2.9 min on 16 vCPUs (AMD EPYC).", "Together these used 9.7 vCPU-hours."]}}